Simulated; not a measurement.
{"formula": "Pb2PdCl6", "space_group": "P2_1/c", "property": "lattice thermal conductivity", "of": {"temperature_K": 300}, "method": {"name": "the phonons' Boltzmann equation with three-phonon, four-phonon and isotope scattering, and wave-like tunnelling between branches, on forces from r²SCAN+rVV10", "program": "The DFT code, phono3py 4.13 and FourPhonon 1.3, with our own scripts for the force constants", "known_error": "In our test of r²SCAN near 300 K on 7 crystals with such strongly damped phonons, it was typically a factor of 1.4 from the measured value, and mostly too low."}, "notes": ["The crystal is taken as perfectly ordered, and any mixing of its elements on one kind of site, as in a solid solution, would usually lower the conductivity, and greatly if their masses differ widely.", "The conductivity is a mean over directions, for the perfect lattice as it is at 0 K, whether or not that survives to this temperature.", "The force constants were fitted to the forces in 78 randomly displaced supercells, with Born charges found by perturbation theory with r²SCAN.", "The strongest bonds set the cubic forces' share, which says little of a loosely held atom.", "The carriers' medians are weighted by the heat that each mode carries, and that of the free path needn't be the product of the other two. These medians follow whichever modes still carry the heat, so more scattering can raise them.", "Branches are counted from the lowest at each wavevector.", "The phonons' mesh has 441 wavevectors, and a listed mode's share of the heat is that of all its equivalent wavevectors together. The modes nearest Γ also stand for the longer waves that the mesh misses, so their shares, and those of the lowest frequencies, depend on the mesh.", "Tunnelling between branches is in the conductivity, and is left out of the shares of the heat and of the medians.", "Wavevectors q are in the reciprocal axes of the conventional cell.", "The vibrations are calculated without spin–orbit coupling, which can shift them with such heavy atoms.", "The remaining notes are on the crystal's structure and ground state.", "In our tests on compounds of Rh, Ir, Pd, Pt or Au with oxygen or a halogen, the gap in r²SCAN+rVV10 was typically 30 to 50% narrower than HSE06's, which may itself be too wide."], "caution": "Some of these results are doubtful; see the notes after them.", "structure": {"cell": {"a": 8.964, "b": 6.192, "c": 8.146, "beta": 90.85}, "sites": [["Pb", "4e", 0.2785, 0.0508, 0.6208], ["Pd", "2a", 0, 0, 0], ["Cl", "4e", 0.0487, 0.1923, 0.3483], ["Cl", "4e", 0.2457, 0.6106, 0.4717], ["Cl", "4e", 0.4385, 0.1369, 0.3282]], "relaxed_in": "r²SCAN+rVV10", "starting_structure": "a calculated one from the Materials Project"}, "values": {"conductivity_W_per_m_K": 0.63, "conductivity_by_axis_W_per_m_K": {"a": 0.68, "b": 0.6, "c": 0.61}, "isotopically_pure_conductivity_W_per_m_K": 0.63, "conductivity_in_100_nm_grains_W_per_m_K": 0.54, "conductivity_by_axis_within_one_100_nm_grain_W_per_m_K": {"a": 0.58, "b": 0.51, "c": 0.53}, "frequency_below_which_heat_is_carried_in_100_nm_grains_cm-1": {"50%": 26, "90%": 93}, "percent_of_heat_by_the_lowest_three_branches_in_100_nm_grains": 65, "lattice_thermal_diffusivity_mm2_per_s": 0.4, "isochoric_heat_capacity_MJ_per_m3_K": 1.57, "heat_carriers": {"median_free_path_nm": 14, "median_speed_km_per_s": 1.4, "median_lifetime_ps": 8.4, "percent_of_heat_capacity_that_carries_half_the_heat": 0.57}, "frequency_below_which_heat_is_carried_cm-1": {"50%": 24, "90%": 80}, "percent_of_heat_by_frequency_cm-1": {"0 to 20": 42, "20 to 40": 34, "40 to 60": 10, "60 to 80": 4, "80 to 100": 2, "100 to 120": 2, "120 to 140": 1, "over 140": 5}, "percent_of_heat_by_branch": {"1": 28, "2": 22, "3": 21, "4": 2, "5": 2, "6": 1, "7 to 54": 23}, "modes_that_carry_the_most_heat": [{"branch": 3, "at": "q = (0, 1/9, 0)", "equivalent_wavevectors": 2, "frequency_cm-1": 16, "speed_km_per_s": 2.5, "lifetime_ps": 27, "percent_of_heat": 3.3}, {"branch": 3, "at": "q = (1/7, 0, 0)", "equivalent_wavevectors": 2, "frequency_cm-1": 16, "speed_km_per_s": 3.0, "lifetime_ps": 23, "percent_of_heat": 3.2}, {"branch": 3, "at": "q = (0, 0, 1/7)", "equivalent_wavevectors": 2, "frequency_cm-1": 17, "speed_km_per_s": 2.9, "lifetime_ps": 17, "percent_of_heat": 2.6}, {"branch": 1, "at": "q = (0, 1/9, 0)", "equivalent_wavevectors": 2, "frequency_cm-1": 10, "speed_km_per_s": 1.6, "lifetime_ps": 50, "percent_of_heat": 2.5}, {"branch": 3, "at": "q = (1/7, 1/9, 0)", "equivalent_wavevectors": 4, "frequency_cm-1": 24, "speed_km_per_s": 2.8, "lifetime_ps": 10, "percent_of_heat": 2.3}, {"branch": 1, "at": "q = (1/7, 1/9, 0)", "equivalent_wavevectors": 4, "frequency_cm-1": 12, "speed_km_per_s": 1.4, "lifetime_ps": 34, "percent_of_heat": 2.1}, {"branch": 3, "at": "q = (0, 1/9, 1/7)", "equivalent_wavevectors": 4, "frequency_cm-1": 26, "speed_km_per_s": 2.8, "lifetime_ps": 8.0, "percent_of_heat": 2.0}, {"branch": 2, "at": "q = (1/7, 0, 0)", "equivalent_wavevectors": 2, "frequency_cm-1": 10, "speed_km_per_s": 1.9, "lifetime_ps": 35, "percent_of_heat": 1.9}], "heat_capacity_weighted_anharmonic_linewidth_percent_of_frequency": 6.4, "cubic_forces_at_classical_thermal_displacements_percent_of_harmonic": 22, "four_phonon_percent_of_heat_carrying_phonons_scattering": 15, "tunnelling_percent_of_conductivity": 30}, "ground_state": {"method": "r²SCAN+rVV10", "program": "dft", "energy_above_hull_meV_per_atom": 4, "magnetic_order": "none"}, "notes_on_the_results": {"notes": ["The conductivity would be 13% higher without four-phonon scattering, and unchanged in the relaxation-time approximation.", "Our own correction for the longest sound waves, which phono3py's mesh samples poorly, gives 11% of the conductivity.", "The grains' walls are taken to scatter every phonon. The conductivity in grains includes 0.19 W/(m K) of tunnelling, which was calculated again with the walls' scattering added to the modes' widths. The values by axis within one grain include tunnelling.", "Tunnelling isn't calculated again for the mean values without four-phonon scattering and with one isotope of each element, but is held at 0.19 W/(m K).", "By the fitted force constants, the lowest optical mode at Γ is 36 cm⁻¹, moving the atoms mostly along c, with 97% of its kinetic energy on Pb; and the lowest mode of the waves that double the cell, at q = (1/2, 0, 0), is 26 cm⁻¹, moving the atoms mostly along c, with 84% of its kinetic energy on Pb and 16% on Cl. Under 40 cm⁻¹ the fit can be off by tens of cm⁻¹, and can hide a weak instability. A mode can be low because its atoms are heavy, so these shares needn't show which atom is held most loosely.", "At 300 K its phonons are strongly damped. Heat then also shifts their frequencies, which is left out, and can change the value by a third or more.", "A separate calculation of its harmonic spectrum, by frozen waves, found no imaginary mode at its own wavevectors."]}, "run_times": {"this_property": ["Drawing of randomly displaced supercells: 2 s on 4 vCPUs (AMD EPYC).", "r²SCAN+rVV10 single point, 82 runs: from 8 s (54 atoms, 6 k-points) to 45 s (90 atoms, 9 k-points) on 16 vCPUs, summing to 28 min.", "r²SCAN DFPT permittivity and Born charges with their ground state (18 atoms, 36 k-points, further k-points of its own for the field's response): 37 s on 16 vCPUs (AMD EPYC).", "phono3py and FourPhonon, phonon Boltzmann transport with three-phonon scattering and randomly sampled four-phonon processes, after a fit of force constants to given forces (18 atoms, 441 three-phonon q-points): 5.2 min on 16 vCPUs (AMD EPYC).", "Together these used 9.0 vCPU-hours."]}}